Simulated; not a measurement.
{"formula": "TlAgNpSe3", "space_group": "Cmcm", "property": "orbital make-up of the electronic states", "method": {"name": "r²SCAN+rVV10, with Löwdin's projections of the states", "program": "our DFT code", "known_error": "In our tests on 61 crystals, our DFT code and VASP agreed within 0.05 eV on a centre and 1 point on a share nine times in ten, but another choice of orbitals often changes a share by 10 to 60% of itself, and typically moves a centre by 0.1 eV, or by 0.3 for an early metal's d and 0.7 for a metal's p."}, "notes": ["Our DFT code projects the states on free atoms' orbitals, made orthogonal by Löwdin's method, and our own script averages over energy, so counts and shares are approximate.", "A shell's centre is the mean energy of the middle 80% of its filled states, over all its element's atoms, and its marks are the means around their 10% and 90% points. Its count includes its share of the bonds, so a formally empty shell has one too.", "Energies are from the valence-band top, and states are counted down to −12 eV, or −17 for Tl 6s, Tl 6p, Np 6d and Se 4p. A shell may have gaps between its marks, so its centre is a mean and needn't be a level. Weight in a distant band can pull a mark far out, and the centre too.", "In reality the 5f states of Np are much changed by spin–orbit coupling and by correlation, which are left out, so their figures are only a rough guide.", "The shares of the highest filled and the lowest empty state are means over any states that are degenerate with them. Those within 0.3 eV can differ, since a flatter band nearby can outweigh that state.", "The rest of the states lies in shells that aren't named, such as most elements' outer s, or in no orbital, as between the atoms. Most metals' empty p shells aren't projected on, so their neighbours' counts and shares take in part of that weight.", "The d shell of Np is wide enough to take in part of the neighbours' states, so its weight in the filled states can be too high.", "These states are calculated without spin–orbit coupling, which would split Se 4p and Tl 6p.", "The remaining notes are on the crystal's structure and ground state.", "A partly filled 5f shell has several states in r²SCAN, and a calculation can end in one that is up to 0.1 eV per atom above the lowest, with another gap and another ranking of the magnetic orders.", "The ground state's moments on neptunium are the spins alone, without the orbital moments that spin–orbit coupling brings. The real moments on neptunium, and their order, may be quite different, or they may vanish.", "r²SCAN puts the filled 5f levels of neptunium too high and the empty ones too low, so the real gap may be much wider than r²SCAN's.", "r²SCAN+rVV10 can choose the wrong magnetic order, or give one to a crystal that really has none."], "structure": {"cell": {"a": 4.193, "b": 14.029, "c": 10.833}, "sites": [["Tl", "4c", 0, 0.2548, 0.25], ["Ag", "4c", 0, 0.5495, 0.25], ["Np", "4a", 0, 0, 0], ["Se", "4c", 0, 0.9323, 0.25], ["Se", "8f", 0, 0.3652, 0.5384]], "relaxed_in": "r²SCAN+rVV10", "starting_structure": "a calculated one from the Open Quantum Materials Database"}, "values": {"filled_shells": {"Tl 6s": {"electrons_per_atom": 1.9, "centre_eV": -4.35, "lower_mark_eV": -5.8, "upper_mark_eV": -1.1}, "Tl 6p": {"electrons_per_atom": 0.9, "centre_eV": null, "lower_mark_eV": null, "upper_mark_eV": -0.9}, "Ag 4d": {"electrons_per_atom": 9.7, "centre_eV": -3.9, "lower_mark_eV": -4.6, "upper_mark_eV": -1.8}, "Np 6d": {"electrons_per_atom": 2.3, "centre_eV": null, "lower_mark_eV": null, "upper_mark_eV": -1.1}, "Np 5f": {"electrons_per_atom": 4.0, "centre_eV": -0.82, "lower_mark_eV": -1.7, "upper_mark_eV": -0.3}, "Se 4p": {"electrons_per_atom": 4.5, "centre_eV": -2.11, "lower_mark_eV": -4.5, "upper_mark_eV": -0.5}}, "shares_within_0.3_eV_of_the_valence_band_top_percent": {"Se 4p": 48, "Np 5f": 34, "Ag 4d": 8, "Tl 6s": 4, "Np 6d": 2, "Tl 6p": 1, "the rest": 2}, "shares_within_0.3_eV_of_the_conduction_band_bottom_percent": {"Np 5f": 81, "Se 4p": 11, "Np 6d": 3, "Tl 6p": 1, "Ag 4d": 1, "the rest": 2}, "shares_of_the_highest_filled_state_percent": {"Se 4p": 42, "Np 5f": 31, "Tl 6s": 15, "Ag 4d": 8, "Tl 6p": 2, "the rest": 1}, "shares_of_the_lowest_empty_state_percent": {"Np 5f": 88, "Se 4p": 5, "Np 6d": 2, "Tl 6p": 1, "the rest": 3}}, "ground_state": {"method": "r²SCAN+rVV10", "program": "our DFT code", "energy_above_hull_meV_per_atom": 0, "magnetic_order": "antiferromagnetic"}, "notes_on_the_results": {"notes": ["Part of Tl 6p lies far down, among the s bands, which pull its lower mark down to −12.3 eV, and can pull its centre too, which comes out at −3.94 eV, so neither is given as a value.", "Part of Np 6d lies far down, among the s bands, which pull its lower mark down to −12.3 eV, and can pull its centre too, which comes out at −3.70 eV, so neither is given as a value."]}, "run_times": {"this_property": ["Our DFT code, r²SCAN+rVV10 single point with density of states (24 atoms, 4×4×4 k-mesh, 8×8×8 k-mesh for the density of states, spin-polarised): 23 min on 16 vCPUs (Intel Xeon)."]}}